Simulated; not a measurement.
{"formula": "Sc3InN", "space_group": "Pm-3m", "property": "dilute substitutional solute", "of": {"solute": "O", "on_the_site_of": "N"}, "method": {"name": "r²SCAN supercell, relaxed in a fixed cell and corrected for its strain", "program": "dft", "known_error": "In pure non-magnetic metals, plain r²SCAN missed 22 measured heats of solution by 0.13 eV on average and up to 0.5, 32 changes of volume by 0.6 Å³ and up to 3.8, with transition metals' the worst, and 18 bindings with a vacancy by 0.07 eV and up to 0.2, and all three heats at saturation were 0.3 to 0.7 eV too high; no compound was checked."}, "notes": ["One atom of O took the place of one of N in a supercell of 50 atoms that repeats every 10.0 Å, and the atoms were relaxed in the fixed cell.", "Only the kinds of vacancy beside the solute were calculated, and the host's commonest may be another."], "values": {"replaces": "N", "heat_of_solution_from_its_element_eV": -6.65, "chemical_potential_of_the_replaced_atom_for_that_heat_from_its_element_eV": -4.83, "heat_of_solution_at_saturation_eV": 0.0, "change_of_volume_Å3_per_solute_atom": -1.1, "strongest_binding_with_a_neighbouring_vacancy_that_is_not_rare_at_that_chemical_potential_eV": 0.02, "that_vacancy_is_of": "N"}, "structure": {"cell": {"a": 4.455}, "sites": [["Sc", "3c", 0, 0.5, 0.5], ["In", "1a", 0, 0, 0], ["N", "1b", 0.5, 0.5, 0.5]], "relaxed_in": "r²SCAN", "starting_structure": "a measured one from the Crystallography Open Database"}, "ground_state": {"method": "r²SCAN", "program": "dft", "energy_above_hull_meV_per_atom": 0, "magnetic_order": "none"}, "notes_on_the_results": {"notes": ["Its heat of solution on N is −6.65 eV, counted from O₂ molecules, so dissolving it gives off heat. That is for the growth of the host that favours the solute most, with a chemical potential, counted from the element at 0 K, of −4.83 eV for N, in equilibrium with solid Sc₃In from the Materials Project. At saturation the heat on N is 0.00 eV, with chemical potentials, counted from the elements at 0 K, of −6.43 eV for O and −4.61 eV for N, in equilibrium with solid Sc₆In₂ON from Alexandria. That heat depends on how stable solid Sc₆In₂ON really is, for which only a predicted structure was used. With little or no cost even then, it may dissolve far beyond the dilute limit, or form a compound that isn't listed. The other elements' sites weren't calculated, and may be cheaper.", "Relaxing moves the nearest atoms: 6 Sc by 0.02 Å outwards. The O stays on the site, and as nearest neighbours has 6 Sc at 2.25 Å. By the cell's stress and the host's bulk modulus, each atom of O would shrink the crystal by 1.1 Å³, or 6% of a mean atom's volume. This state has no moments, and no run started with one on the solute.", "Its binding energy with a vacancy of N at 4.45 Å is 0.02 eV, which is too little to tell from none. There the O, which is on N, moves 0.03 Å away from the empty site. With other neighbours it is 0.55 eV for Sc at 2.23 Å. Each is counted from the solute and the vacancy in cells of their own, with every cell corrected for its strain. A lone vacancy takes 0.46 eV on N and 2.12 eV on Sc, in the growth for which the heat of solution is given. A kind that takes over 0.3 eV more than the cheapest is rare, and its binding doesn't count. The binding of 0.02 eV is counted from cells with net moments of 2.9 μB for the pair, 2.0 for the lone vacancy and 0.0 for the lone O, which the real crystal may lack.", "No site between the atoms was calculated. Each cell was relaxed again after the O, or a lone vacancy's neighbour, had been pushed 0.3 Å off its place, so that no symmetry could hold it. That gained no more than 0.02 eV. A lower form may still have been missed. Zero-point motion and the entropy of vibrations are left out."]}, "run_times": {"this_property": ["Choice of a supercell: 3 s on 16 vCPUs (AMD EPYC).", "r²SCAN single point, 3 runs (5 atoms, 1,800 k-points): 41 to 53 s each on 4 vCPUs (AMD EPYC), summing to 2.3 min.", "r²SCAN single point, 10 runs: from 50 s (49 atoms, 3×3×3 k-mesh, spin-polarised) to 9.3 min (49 atoms, 180 k-points, spin-polarised) on 16 vCPUs (AMD EPYC), summing to 31 min.", "r²SCAN relaxation in a fixed cell, 17 runs (3×3×3 k-mesh): from 25 s (50 atoms, 3 steps) to 2.4 min (49 atoms, spin-polarised, 5 steps) on 16 vCPUs (AMD EPYC), summing to 20 min.", "Together these used 14 vCPU-hours.", "Its runs, timed or not, include those on the perfect crystal, but not any shared ones behind its elements' energies and its competing phases."]}}